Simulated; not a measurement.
{"molecule": "YCl2(OiPr)", "what": "The cross section and rate for the ionisation of dichloro(isopropoxo)yttrium by electrons, with its polarisability, in the gas", "formula": "C3H7Cl2OY", "ligands": {"OiPr": "isopropoxo"}, "about": "Each species is calculated as one molecule in vacuum, in its lowest form found. Molecules are chosen to fill series, and some have never been made.", "series": ["The ions of MCl2(OiPr), in the gas", "The ions of YCl2X, in the gas"], "method": {"structure": "The lowest form found of the neutral, a singlet, from starts that the learned potential OrbMol-v2 proposed. It was relaxed in ωB97X-D3(BJ), in PySCF.", "cross_section": "The binary-encounter-Bethe (BEB) model of Kim and Rudd (Phys. Rev. A 50, 3954), a formula with no fitted constant, on the binding and kinetic energies of Hartree–Fock orbitals from PySCF 2.15.1. Those are in def2-TZVP. The level with the largest share (77%) of the orbital that ωB97X-D3(BJ)'s ion lacks is moved to ωB97M-V's vertical ionisation energy, as is any that lies above that, and the others keep Hartree–Fock's energies, which are often too deep. The rates depend strongly on those levels, so they're rougher than the peak. It's the total over all the ions that a collision gives, but leaves out excitation followed by autoionisation. Orbitals of like energies are listed together. Atoms beyond Ne have that basis uncontracted, and SBKJC core potentials, after Huo and Kim (Chem. Phys. Lett. 319, 576). Ionisation from those cores is left out.", "on_G₀W₀'s_levels": "The same sum, on ωB97X-D3(BJ)'s orbitals in that basis, with their binding energies from PySCF's G₀W₀ (density-fitted, by analytic continuation), and with no level moved. Each estimates a band of the photoelectron spectrum, without spin–orbit coupling, though beyond about 20 eV a real band often breaks up into satellites. Levels that DFT puts deeper than 40 eV only keep DFT's energies, and are marked so. A level's make-up is Löwdin's, in the free atoms' orbitals.", "dipole_and_polarisability": "ωB97M-V without its VV10 term, in PySCF, with all electrons in x2c-TZVPPall and diffuse functions. The polarisability is the electronic part alone, from the dipole in small static fields."}, "checks_against_measurements": ["On 1 measured peak cross section of a transition metal's compound, BEB on Hartree–Fock's levels is off by 0.30 Å² (2.0%), but that is too few to judge. BEB on G₀W₀'s levels is off by 9.7%.", "The rates, and the cross sections away from the peak, aren't checked.", "On 23 measured first photoelectron bands of transition metals' compounds (mostly closed shells), G₀W₀ is off by a mean of 0.25 eV (2.6%) and at most 0.7 eV, which passes the limit of 5% that was set beforehand. Their deeper levels aren't checked.", "On 16 measured polarisabilities (of hydrides, halides, three metallocenes and OsO4), ωB97M-V is off by a mean of 0.31 Å³ (3.6%), which passes the limit of 6% that was set beforehand, as do its trends. It had no case like this one, so this counts as unchecked."], "vertical_ionisation_energy_eV": {"ωB97M-V": 10.24, "PBE0-D3(BJ)": 9.86, "r²SCAN-D4": 9.53, "B2GP-PLYP-D3(BJ)": 10.38, "CCSD(T)": 10.43}, "Hartree–Fock_orbitals_[binding_eV,kinetic_eV,electrons]": [[11.7, 40.0, 2, "moved to the ionisation energy"], [11.9, 39.4, 2], [12.1, 29.3, 4], [12.2, 22.3, 4], [12.8, 27.2, 2], [13.1, 23.9, 2], [14.0, 33.8, 2], [14.3, 36.1, 2], [14.7, 38.8, 2], [14.9, 27.2, 2], [16.4, 35.4, 2], [16.8, 35.3, 2], [17.9, 34.1, 2], [21.6, 40.5, 2], [25.6, 35.1, 2], [28.0, 16.8, 2], [28.0, 35.9, 2], [28.3, 21.5, 2], [34.5, 57.3, 2], [36.7, 35.6, 4], [38.2, 46.6, 2], [61.8, 24.3, 2], [306.0, 436.0, 6], [558.9, 794.4, 2]], "BEB_cross_section_Å²": {"12 eV": 0.2, "15 eV": 2.29, "20 eV": 6.74, "30 eV": 12.8, "50 eV": 18.0, "70 eV": 19.2, "100 eV": 18.8, "200 eV": 15.0, "500 eV": 8.8, "1000 eV": 5.33}, "its_peak": {"eV": 76, "Å²": 19.3}, "BEB_rate_coefficient_for_Maxwellian_electrons_m³_per_s": {"kT = 2 eV": {"value": 3.1e-16, "with_the_methods'_highest_and_lowest_ionisation_energies": [3e-16, 3.6e-16]}, "kT = 3 eV": {"value": 3.1e-15, "with_the_methods'_highest_and_lowest_ionisation_energies": [3e-15, 3.4e-15]}, "kT = 5 eV": {"value": 2.3e-14, "with_the_methods'_highest_and_lowest_ionisation_energies": [2.3e-14, 2.4e-14]}, "kT = 10 eV": {"value": 1.3e-13, "with_the_methods'_highest_and_lowest_ionisation_energies": [1.3e-13, 1.3e-13]}}, "on_G₀W₀'s_levels": {"G₀W₀_levels_[binding_eV,kinetic_eV,electrons,make-up]": [[10.7, 48.6, 4, "51% O 2p"], [11.4, 23.9, 6, "90% Cl 3p"], [11.5, 21.8, 2, "89% Cl 3p"], [11.9, 27.1, 2, "73% Cl 3p"], [12.3, 24.0, 2, "86% Cl 3p"], [13.2, 34.8, 4, "48% C 2p, 32% H 1s"], [13.7, 39.6, 2, "44% C 2p, 25% O 2p"], [14.1, 27.7, 2, "59% C 2p, 37% H 1s"], [15.1, 34.2, 2, "59% C 2p"], [15.7, 35.3, 2, "55% C 2p"], [16.5, 34.5, 2, "50% C 2p, 22% O 2p"], [19.5, 41.6, 2, "27% H 1s, 26% C 2s"], [22.8, 36.0, 2, "48% C 2s, 32% H 1s"], [23.5, 16.5, 2, "92% Cl 3s"], [23.9, 20.9, 2, "68% Cl 3s"], [24.3, 38.2, 2, "38% C 2s"], [29.8, 64.3, 2, "47% O 2s"], [33.5, 35.7, 4, "98% Y 4p"], [33.8, 39.3, 2, "81% Y 4p"], [54.8, 24.5, 2, "98% Y 4s", "DFT's"], [280.1, 435.5, 6, "99% C 1s", "DFT's"], [522.7, 793.8, 2, "100% O 1s", "DFT's"]], "BEB_cross_section_Å²": {"12 eV": 0.492, "15 eV": 3.29, "20 eV": 8.35, "30 eV": 15.1, "50 eV": 20.6, "70 eV": 21.7, "100 eV": 21.0, "200 eV": 16.6, "500 eV": 9.65, "1000 eV": 5.83}, "its_peak": {"eV": 72, "Å²": 21.7}, "BEB_rate_coefficient_for_Maxwellian_electrons_m³_per_s": {"kT = 2 eV": 4.5e-16, "kT = 3 eV": 4.2e-15, "kT = 5 eV": 2.9e-14, "kT = 10 eV": 1.5e-13}, "agreement": "Its first level, at 10.62 eV, is 4% above ωB97M-V's vertical ionisation energy. Its peak is 13% above that on Hartree–Fock's levels, and its rate at kT = 3 eV is 34% above theirs."}, "in_ωB97M-V": {"dipole_moment_D": 3.43, "mean_polarisability_Å³": 16.1}, "atoms_in_ωB97X-D3(BJ)_Å": "Y 0.000 0.000 0.000; Cl -1.926 1.366 0.710; Cl 1.102 -1.637 1.479; C 2.685 -0.060 -3.147; C 1.208 0.324 -3.152; C 0.386 -0.546 -4.097; O 0.685 0.225 -1.843; H 3.123 0.048 -4.151; H 3.250 0.583 -2.454; H 2.805 -1.107 -2.824; H 1.115 1.379 -3.473; H 0.462 -1.606 -3.802; H 0.747 -0.451 -5.134; H -0.674 -0.250 -4.073", "run_times": ["ωB97X-D3(BJ) relaxations of a neutral species, with its vibrations, and its single points in four functionals and with spin–orbit coupling, and its ions at that structure, its Hartree–Fock orbitals and its dipole in small fields, in PySCF (14 atoms): 647 s on 8 vCPUs (Intel Xeon).", "ωB97X-D3(BJ) single points of a neutral and its cation, with the neutral's Hartree–Fock orbitals and G0W0 levels, in PySCF (14 atoms): 193 s on 8 vCPUs (AMD EPYC)."]}